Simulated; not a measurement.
{"formula": "ScZr2Ag", "space_group": "P4mm", "property": "magnetic moments under pressure", "method": {"name": "r²SCAN, from cells of slightly less and more volume with the shape and atoms relaxed, at 0 K", "program": "dft", "known_error": "In our tests of r²SCAN on three strongly magnetic metals, the net moment's fall with pressure was within 12% of the measured one in two of them, but three times too small in YFe₂, and in 29 crystals whose d ln m/d ln V was 1 or more, another meta-GGA found no magnetic order in half, and typically differed by a factor of two in the rest."}, "caution": "The crystal's structure or ground state is in some doubt; see the notes after the results.", "structure": {"cell": {"a": 3.234, "c": 8.353}, "sites": [["Sc", "1a", 0, 0, 0], ["Zr", "1a", 0, 0, 0.4641], ["Zr", "1b", 0.5, 0.5, 0.7231], ["Ag", "1b", 0.5, 0.5, 0.2238]], "relaxed_in": "r²SCAN", "starting_structure": "a calculated one from the Alexandria database"}, "values": {"log_moment_slope_with_log_volume": 1.25, "hydrostatic_bulk_modulus_GPa": 86.7}, "ground_state": {"method": "r²SCAN", "program": "dft", "energy_above_hull_meV_per_atom": 50, "magnetic_order": "antiferromagnetic", "kind_of_order_is_decided_in_this_method": false}, "notes_on_the_results": {"notes": ["With 2% less and more volume (steps of 0.02 in ln V), and the shape and atoms relaxed, in the same magnetic order, the pressure changes by +1.79 and −1.67 GPa, which is a bulk modulus of 86.7 GPa. Each 1% of volume changes a by 0.35% and c by 0.29%.", "The integral of the spin density's size, which is 0.22 μB per atom, changes by −2.66% when squeezed and by +2.34% when stretched, so d ln m/d ln V is 1.25.", "The remaining notes are on the crystal's structure and ground state.", "The magnetic order is undecided, since the lowest states are too close to rank with confidence. DFT often gives a metal weak moments that the real one lacks, so this one's may not be real."]}, "run_times": {"this_property": ["r²SCAN relaxation in a fixed cell, 5 runs (8 atoms, 484 k-points, spin-polarised): from 17 s (1 step) to 35 s (4 steps) on 16 vCPUs (AMD EPYC), summing to 2.1 min."]}}